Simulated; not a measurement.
{"molecule": "La(NMe2)3", "what": "How tris(dimethylamido)lanthanum ionises, takes up an electron and breaks into ions, in the gas", "formula": "C6H18LaN3", "ligands": {"NMe2": "dimethylamido"}, "about": "Each species is calculated as one molecule in vacuum, in its lowest form found. Molecules are chosen to fill series, and some have never been made.", "series": ["The ions of M(NMe2)3, in the gas", "The ions of La(NMe2)2X, in the gas", "The ions of LaX3, in the gas", "The ions of LaH₃₋ₙ(NMe2)ₙ, in the gas", "The ions of LaCl₃₋ₙ(NMe2)ₙ, in the gas", "The ions of La(NH2)₃₋ₙ(NMe2)ₙ, in the gas", "The ions of La(NMe2)₃₋ₙ(OH)ₙ, in the gas", "Ions by the loss of NMe2 from M(NMe2)3, in the gas", "Ions by the loss of NMe2 from La(NMe2)2X, in the gas", "Ions by the loss of X from La(NMe2)2X, in the gas", "Ions by the loss of X from LaX3, in the gas"], "method": {"program": "PySCF 2.15.1, with density fitting. Our own code converges most of its orbitals, by direct minimisation, moves the atoms, and does some of its sums in a faster order.", "structures": "Relaxed in ωB97X-D3(BJ) and def2-TZVP (def2-SVP on C and H past 12 atoms), with core potentials beyond Kr, and with diffuse s and p functions for an anion. Differences of its forces gave the harmonic vibrations. Hirshfeld's charges and spins rest on spherical, spin-restricted Hartree–Fock atoms in their ground configurations, with fractional fillings.", "search": "A neutral's shapes, conformers and spins were searched with the learned potential OrbMol-v2, and then with DFT. Each ion was relaxed in its likely spins, first in def2-SVP, from the neutral's structure, from forms that the potential proposed and, with up to 8 atoms, from stretched and bent ones. NMe2⁺ also started with a hydrogen moved on to the radical's N, O or S. An ion is given in the lowest form that any start reached, even if its bonds changed. Other isomers weren't searched for, and may lie lower.", "energies": "Differences of single points on those structures, with all electrons and scalar relativity (X2C), in x2c-TZVPPall with diffuse s, p and d functions (on H, x2c-TZVPall with a diffuse s). Each electronic state is the lowest found in ωB97X-D3(BJ), and the other methods start from it. Open shells are unrestricted, and so is a singlet where that was found to lower it. The main method is ωB97M-V, whose VV10 term is added after convergence, and B2GP-PLYP is a double hybrid. Each species has the spin that is lowest in ωB97M-V, unless all three other functionals put another lower. PBE0, and r²SCAN more so, tend to spread a hole or an extra electron too widely, which makes such ions too stable. An anion counts only if it holds its electron, in ωB97M-V and at its own structure, since the energy of one that doesn't depends on the basis.", "shared_terms": "Every method's value includes the same spin–orbit shift, from two-component X2C with Boettger's screening, in a split-valence basis, with 30% exact and 70% non-collinear Slater exchange, whose spin part is scaled where a transition metal's spin would otherwise change. In tests that scaling itself lowered a state by up to 0.14 eV (2% of an ionisation energy), and which states had it isn't recorded. The shift can also miss much of a degenerate level's lowering, which matters most in small radicals of heavy metals. Adiabatic values and thresholds are for 0 K, with the same unscaled zero-point energies. Vertical ones have none. An affinity is positive where the anion lies below the neutral.", "neutrals_whose_search_was_refined_in_PBE0-D3(BJ)_in_dft": ["La(NMe2)3", "La(NMe2)2", "NMe2"]}, "checks_against_measurements": ["On 24 measured vertical ionisation energies of transition metals' compounds (d⁰ and d¹⁰ halides and oxides, metallocenes and two carbonyls), ωB97M-V is off by a mean of 0.22 eV (2.3%), which passes the limit of 5% that was set beforehand, as do its trends. It had no case like this one, so this counts as unchecked.", "On 23 measured adiabatic ionisation energies of transition metals' compounds (small oxides, carbonyls, Cp compounds and three monofluorides), ωB97M-V is off by a mean of 0.22 eV (2.9%), which passes the limit of 5% that was set beforehand, as do its trends. It had no case like this one, so this counts as unchecked.", "On 36 measured adiabatic electron affinities of transition metals' compounds (mostly oxides and carbonyls, with only two halides), ωB97M-V is off by a mean of 0.20 eV (9.8%), which passes the limit of 12% that was set beforehand, as do its trends. It had no case like this one, so this counts as unchecked.", "On 14 measured vertical detachment energies (two thirds of them of metal halides' closed-shell anions), ωB97M-V is off by a mean of 0.13 eV (2.7%), but that is too few to judge. It gave no value for 1 more. Its mean signed error is -2.0%, and its largest is 0.22 eV. Its differences between related molecules are 17% off, and 5 of the 5 that are clearly not zero have the right sign. The other methods' mean errors are PBE0-D3(BJ) 11.1% on 14, r²SCAN-D4 15.0% on 14, B2GP-PLYP-D3(BJ) 5.4% on 14, CCSD(T) 1.2% on 14.", "On 16 measured thresholds of dissociative ionisation (of halomethanes, three hydrides and three carbonyls), ωB97M-V is off by a mean of 0.25 eV (2.1%), which passes the limit of 3% that was set beforehand, as do its trends. It had no case like this one, so this counts as unchecked.", "Vertical affinities and the other thresholds have no check of their own."], "check_of_the_search": "120 of these molecules, of up to 25 atoms, were drawn at random and calculated again from other starts, with twice the search. Of 63 main-group ones, 59 kept their ionisation energies and adiabatic affinity within 0.05 eV (about 0.5% of an ionisation energy), and in 1 a value changed by over 0.2 eV or only one search found the ion. Of 57 with a transition metal, 54 kept their ionisation energies and adiabatic affinity within 0.05 eV (about 0.5% of an ionisation energy), and in none a value changed by over 0.2 eV or only one search found the ion.", "check_in_a_second_code": "Psi4 1.11 repeated ωB97M-V's single points for 56 small molecules drawn at random, from its own first guess and with no search for the electronic state. Of 99 adiabatic ionisation energies and affinities, 88 agree within 0.02 eV (about 0.2% of an ionisation energy, or 1% of an affinity), and 9 differ by over 0.1 eV. In 8 of those Psi4's total energies are the higher, as they would be if it stopped in a higher state. The median difference is 0.3 meV. ", "ionisation": {"vertical_ionisation_energy": {"eV": {"ωB97M-V": 7.2, "PBE0-D3(BJ)": 6.58, "r²SCAN-D4": 6.25, "B2GP-PLYP-D3(BJ)": 7.15}, "agreement": "They agree on its sign, and span 0.95 eV (13% of ωB97M-V's).", "of_which_eV": {"spin–orbit": 0.0}}, "adiabatic_ionisation_energy": {"eV": {"ωB97M-V": 6.52, "PBE0-D3(BJ)": 6.37, "r²SCAN-D4": 6.24, "B2GP-PLYP-D3(BJ)": 6.5}, "agreement": "They agree on its sign, and span 0.28 eV (4% of ωB97M-V's).", "of_which_eV": {"zero-point": -0.01, "spin–orbit": -0.01}}, "the_ion's_relaxation_from_the_neutral's_structure_in_ωB97M-V_eV": -0.65, "the_orbital_that_is_emptied_in_ωB97M-V": {"percent_on": {"N 2p": 74, "H 1s": 18}, "rms_radius_Å": 2.1, "without_that_electron_it_is_a": "doublet"}}, "attachment": {"vertical_electron_affinity": {"eV": {"ωB97M-V": 0.08, "PBE0-D3(BJ)": 0.27, "r²SCAN-D4": 0.32, "B2GP-PLYP-D3(BJ)": 0.2}, "agreement": "They agree on its sign, and span 0.24 eV (300% of ωB97M-V's).", "of_which_eV": {"spin–orbit": 0.0}}, "adiabatic_electron_affinity": {"eV": {"ωB97M-V": 0.26, "PBE0-D3(BJ)": 0.42, "r²SCAN-D4": 0.45, "B2GP-PLYP-D3(BJ)": 0.37}, "agreement": "They agree on its sign, and span 0.19 eV (73% of ωB97M-V's).", "of_which_eV": {"zero-point": 0.07, "spin–orbit": 0.01}}, "anion's_vertical_detachment_energy": {"eV": {"ωB97M-V": 0.37, "PBE0-D3(BJ)": 0.52, "r²SCAN-D4": 0.5, "B2GP-PLYP-D3(BJ)": 0.46}, "agreement": "They agree on its sign, and span 0.15 eV (41% of ωB97M-V's).", "of_which_eV": {"spin–orbit": 0.0}}, "the_ion's_relaxation_from_the_neutral's_structure_in_ωB97M-V_eV": -0.1, "the_extra_electron's_orbital_in_the_relaxed_anion_in_ωB97M-V": {"percent_on": {"La 6s": 43, "La 5d": 18, "beyond the free atoms' filled and partly filled shells": 34}, "rms_radius_Å": 3.4, "without_that_electron_it_is_a": "singlet"}}, "breaking": {"a_threshold_is": "The least energy that an electron has to bring, for two parts at rest in their lowest forms. An ion can appear later than that, since no barrier or rate of breaking is calculated, and attachment happens only at the molecule's resonances, which aren't calculated either. A negative threshold means that the step gives out energy. To break a bond into neutrals or an ion pair, an electron usually has to excite the molecule first, which can take several eV more than the energy given. Only the breaks that are listed were calculated, and another, such as one within a ligand or the loss of H2 or HX, may need less.", "breaks": [{"parts": [{"species": "La(NMe2)2", "name": "bis(dimethylamido)lanthanum", "spins": {"La(NMe2)2": "doublet", "La(NMe2)2⁺": "singlet", "La(NMe2)2⁻": "singlet"}, "in_ωB97M-V_eV": {"adiabatic ionisation energy": 4.54, "adiabatic electron affinity": 0.6}}, {"species": "NMe2", "name": "dimethylaminyl radical", "spins": {"NMe2": "doublet", "NMe2⁺": "singlet", "NMe2⁻": "singlet"}, "in_ωB97M-V_eV": {"adiabatic ionisation energy, to NMe2⁺ (rearranged)": 5.76, "adiabatic electron affinity": 0.47}, "notes": ["NMe2⁺ has 1 stretched or broken C–H bond (1.97 Å) and 1 new N–H contact at a bonding distance (1.02 Å).", "In the search's def2-SVP, the lowest form with the neutral's bonds is a triplet 3.2 eV higher, which may not be a minimum."]}], "thresholds": [{"bond dissociation energy at 0 K": "La(NMe2)3 → La(NMe2)2 + NMe2", "eV": {"ωB97M-V": 3.46, "PBE0-D3(BJ)": 3.25, "r²SCAN-D4": 3.15, "B2GP-PLYP-D3(BJ)": 3.42}, "agreement": "They agree on its sign, and span 0.31 eV (9% of ωB97M-V's).", "of_which_eV": {"zero-point": -0.09, "spin–orbit": 0.0}}, {"dissociative ionisation": "e⁻ + La(NMe2)3 → La(NMe2)2⁺ + NMe2 + 2 e⁻", "eV": {"ωB97M-V": 8.0, "PBE0-D3(BJ)": 7.87, "r²SCAN-D4": 7.75, "B2GP-PLYP-D3(BJ)": 8.04}, "agreement": "They agree on its sign, and span 0.29 eV (4% of ωB97M-V's).", "of_which_eV": {"zero-point": -0.06, "spin–orbit": 0.01}, "dissociation_energy_of_La(NMe2)3⁺_into_these_in_ωB97M-V_eV": 1.48}, {"dissociative ionisation": "e⁻ + La(NMe2)3 → La(NMe2)2 + NMe2⁺ (rearranged) + 2 e⁻", "eV": {"ωB97M-V": 9.22, "PBE0-D3(BJ)": 9.13, "r²SCAN-D4": 9.14, "B2GP-PLYP-D3(BJ)": 9.15}, "agreement": "They agree on its sign, and span 0.09 eV (1% of ωB97M-V's).", "of_which_eV": {"zero-point": 0.06, "spin–orbit": 0.0}, "dissociation_energy_of_La(NMe2)3⁺_into_these_in_ωB97M-V_eV": 2.7}, {"dissociative attachment": "e⁻ + La(NMe2)3 → La(NMe2)2⁻ + NMe2", "eV": {"ωB97M-V": 2.87, "PBE0-D3(BJ)": 2.73, "r²SCAN-D4": 2.71, "B2GP-PLYP-D3(BJ)": 2.85}, "agreement": "They agree on its sign, and span 0.16 eV (6% of ωB97M-V's).", "of_which_eV": {"zero-point": -0.13, "spin–orbit": 0.02}, "dissociation_energy_of_La(NMe2)3⁻_into_these_in_ωB97M-V_eV": 3.12}, {"dissociative attachment": "e⁻ + La(NMe2)3 → La(NMe2)2 + NMe2⁻", "eV": {"ωB97M-V": 3.0, "PBE0-D3(BJ)": 2.85, "r²SCAN-D4": 2.75, "B2GP-PLYP-D3(BJ)": 2.96}, "agreement": "They agree on its sign, and span 0.25 eV (8% of ωB97M-V's).", "of_which_eV": {"zero-point": -0.17, "spin–orbit": 0.0}, "dissociation_energy_of_La(NMe2)3⁻_into_these_in_ωB97M-V_eV": 3.25}, {"ion pair": "e⁻ + La(NMe2)3 → La(NMe2)2⁺ + NMe2⁻ + e⁻", "eV": {"ωB97M-V": 7.53, "PBE0-D3(BJ)": 7.47, "r²SCAN-D4": 7.35, "B2GP-PLYP-D3(BJ)": 7.57}, "agreement": "They agree on its sign, and span 0.22 eV (3% of ωB97M-V's).", "of_which_eV": {"zero-point": -0.14, "spin–orbit": 0.01}}]}], "notes": ["In ωB97M-V the lowest dissociative ionisation here is e⁻ + La(NMe2)3 → La(NMe2)2⁺ + NMe2 + 2 e⁻, at 8.00 eV. It's the lowest in the other methods too.", "In ωB97M-V the lowest dissociative attachment here is e⁻ + La(NMe2)3 → La(NMe2)2⁻ + NMe2, at 2.87 eV. It's the lowest in the other methods too."]}, "structures": [{"species": "La(NMe2)3", "spin": "singlet", "in_ωB97X-D3(BJ)": {"parts": [{"part": "La", "count": 1, "Hirshfeld_charge_e": 0.87}, {"part": "NMe2", "count": 3, "distances_Å": {"La–N": 2.306}, "Hirshfeld_charge_e": -0.29}], "angles_degrees": {"N–La–N": [120]}, "zero_point_energy_eV": 6.609, "atoms_Å": "La 0.000 0.000 0.000; C -1.705 2.604 -0.008; N -1.854 1.267 0.525; C -3.110 1.112 1.219; H -1.720 3.391 0.775; H -2.492 2.870 -0.746; H -0.734 2.711 -0.537; H -3.211 0.088 1.618; H -3.985 1.293 0.558; H -3.212 1.810 2.077; C 0.987 -3.343 0.499; N 0.104 -2.211 0.648; C -1.067 -2.551 1.426; H 1.874 -3.070 -0.098; H 0.498 -4.198 -0.014; H 1.354 -3.727 1.475; H -0.825 -2.886 2.457; H -1.737 -1.671 1.535; H -1.682 -3.353 0.964; C 2.720 -0.086 -1.509; N 1.681 0.899 -1.297; C 1.990 2.145 -1.957; H 3.709 0.230 -1.114; H 2.470 -1.039 -0.995; H 2.869 -0.340 -2.580; H 2.938 2.596 -1.592; H 1.190 2.885 -1.787; H 2.099 2.028 -3.057"}}, {"species": "La(NMe2)3⁺", "spin": "doublet", "⟨S²⟩_in_ωB97M-V": 0.75, "starts_relaxed": {"by the learned potential": 28, "by DFT": 3}, "in_ωB97X-D3(BJ)": {"parts": [{"part": "La", "count": 1, "Hirshfeld_charge_e": 0.98, "Hirshfeld_spin": 0.02}, {"part": "NMe2", "count": 2, "distances_Å": {"La–N": 2.223}, "Hirshfeld_charge_e": -0.15, "Hirshfeld_spin": 0.01}, {"part": "NMe2", "count": 1, "distances_Å": {"La–N": 2.596}, "Hirshfeld_charge_e": 0.32, "Hirshfeld_spin": 0.96}], "angles_degrees": {"N–La–N": [95, 96, 116]}, "zero_point_energy_eV": 6.596, "atoms_Å": "La 0.000 0.000 0.000; C -2.751 0.537 1.910; N -2.115 0.237 0.640; C -3.061 0.051 -0.444; H -3.348 1.466 1.865; H -3.427 -0.277 2.235; H -1.989 0.670 2.697; H -3.678 0.949 -0.636; H -3.754 -0.795 -0.268; H -2.528 -0.172 -1.396; C -1.235 -3.355 -0.198; N -0.026 -2.596 -0.010; C 1.106 -3.378 0.412; H -2.055 -2.712 -0.545; H -1.534 -3.820 0.761; H -1.073 -4.179 -0.916; H 0.906 -3.801 1.415; H 1.274 -4.232 -0.270; H 2.013 -2.761 0.471; C 2.880 -0.016 1.126; N 1.527 0.190 1.604; C 1.457 0.475 3.025; H 3.381 -0.876 1.612; H 2.883 -0.226 0.032; H 3.528 0.869 1.273; H 1.867 -0.353 3.633; H 0.409 0.625 3.334; H 2.016 1.392 3.292"}}, {"species": "La(NMe2)3⁻", "spin": "doublet", "⟨S²⟩_in_ωB97M-V": 0.75, "starts_relaxed": {"by the learned potential": 28, "by DFT": 3}, "in_ωB97X-D3(BJ)": {"parts": [{"part": "La", "count": 1, "Hirshfeld_charge_e": 0.22, "Hirshfeld_spin": 0.88}, {"part": "NMe2", "count": 3, "distances_Å": {"La–N": 2.34}, "Hirshfeld_charge_e": -0.4, "Hirshfeld_spin": 0.04}], "angles_degrees": {"N–La–N": [108]}, "zero_point_energy_eV": 6.539, "atoms_Å": "La 0.000 0.000 0.000; C -2.126 2.213 -0.841; N -2.144 0.837 -0.421; C -3.469 0.284 -0.441; H -2.732 2.884 -0.189; H -2.499 2.361 -1.883; H -1.092 2.619 -0.820; H -3.452 -0.776 -0.132; H -3.937 0.319 -1.454; H -4.173 0.814 0.243; C 0.474 -3.441 -0.477; N -0.159 -2.327 0.172; C -1.191 -2.748 1.083; H 1.249 -3.089 -1.182; H -0.241 -4.063 -1.067; H 0.973 -4.137 0.237; H -0.815 -3.393 1.910; H -1.668 -1.872 1.570; H -2.013 -3.317 0.585; C 1.181 1.268 -3.050; N 1.339 0.488 -1.855; C 2.587 -0.231 -1.840; H 1.207 0.649 -3.978; H 0.210 1.795 -3.043; H 1.973 2.044 -3.173; H 2.692 -0.949 -2.687; H 2.687 -0.829 -0.910; H 3.481 0.433 -1.875"}}], "run_times": ["ωB97X-D3(BJ) relaxations of a neutral species, with its vibrations, and its single points in four functionals and with spin–orbit coupling, and its ions at that structure, its Hartree–Fock orbitals and its dipole in small fields, in PySCF (28 atoms): 2,314 s on 16 vCPUs (Intel Xeon).", "search over the ions' shapes, conformers and spins, with the learned potential OrbMol-v2, 3 runs (9 to 28 atoms): 78 to 160 s each on 4 vCPUs (AMD EPYC).", "ωB97X-D3(BJ) relaxations of a cation, with its vibrations, and its single points in four functionals and with spin–orbit coupling, in PySCF (28 atoms): 3,078 s on 16 vCPUs (AMD EPYC).", "ωB97X-D3(BJ) relaxations of an anion, with its vibrations, and its single points in four functionals and with spin–orbit coupling, in PySCF (28 atoms): 2,679 s on 16 vCPUs (AMD EPYC).", "ωB97X-D3(BJ) relaxations of a neutral species, with its vibrations, and its single points in four functionals and with spin–orbit coupling, and its ions at that structure, its Hartree–Fock orbitals and its dipole in small fields, in PySCF (19 atoms): 1,061 s on 8 vCPUs (AMD EPYC).", "ωB97X-D3(BJ) relaxations of a cation, with its vibrations, and its single points in four functionals and with spin–orbit coupling, in PySCF (19 atoms): 850 s on 8 vCPUs (Intel Xeon).", "ωB97X-D3(BJ) relaxations of an anion, with its vibrations, and its single points in four functionals and with spin–orbit coupling, in PySCF (19 atoms): 2,425 s on 8 vCPUs (Intel Xeon).", "ωB97X-D3(BJ) relaxations of a neutral species, with its vibrations, and its single points in four functionals and with spin–orbit coupling, and its ions at that structure, its Hartree–Fock orbitals and its dipole in small fields, in PySCF (9 atoms): 333 s on 4 vCPUs (AMD EPYC).", "ωB97X-D3(BJ) relaxations of a cation, with its vibrations, and its single points in four functionals and with spin–orbit coupling, in PySCF (9 atoms): 185 s on 4 vCPUs (Intel Xeon).", "ωB97X-D3(BJ) relaxations of an anion, with its vibrations, and its single points in four functionals and with spin–orbit coupling, in PySCF (9 atoms): 236 s on 4 vCPUs (AMD EPYC)."]}